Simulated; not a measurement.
{"formula": "Y2RhAuAl4", "space_group": "Amm2", "property": "optical response and colour of a metal", "method": {"name": "r²SCAN", "program": "dft", "known_error": "In our tests on 21 metals, its reflectance near 633 nm missed the measured one by 4 percentage points in the median, but by 19 to 28 in copper, TiN and AuAl₂, and in an earlier test by 38 in VN."}, "notes": ["The spectrum is that of independent particles, without local fields or spin–orbit coupling. The free electrons' damping isn't calculated, but taken as 0.1 eV. The transitions between bands are smeared by 0.1 eV, and their lifetimes, which would smooth peaks and dips, are left out.", "A reflectance is a flat surface's at normal incidence, and the colour is that of its mirror reflection in daylight. They and ε are means over polarisations. The film is free-standing and has that mean ε, and the sunlight is AM1.5G. The sphere is far smaller than the wavelength, and a value for a range is a mean over photon energy.", "The lowest plasmon is taken as the first energy at which ε₁ rises through zero with an ε₂ under 2, or under 5 if that zero is sharp. The strongest peak of energy loss can lie far higher. Over 8 eV ε₁ often grazes zero, so the plasmon can be many eV wide, and another zero could have counted. Its energy hasn't been tested against measurement."], "structure": {"cell": {"a": 6.978, "b": 4.252, "c": 10.341}, "sites": [["Y", "2a", 0, 0, 0], ["Y", "2b", 0.5, 0, 0.1382], ["Rh", "2a", 0, 0, 0.2781], ["Au", "2b", 0.5, 0, 0.8547], ["Al", "4c", 0.1894, 0, 0.7138], ["Al", "4c", 0.2977, 0, 0.4202]], "relaxed_in": "r²SCAN", "starting_structure": "a calculated one from the Open Quantum Materials Database"}, "values": {"unscreened_plasma_energy_of_free_electrons_eV": 3.71, "least_unscreened_plasma_energy_over_polarisations_eV": 2.59, "polarisation_of_plasmon_and_onset": "along b", "lowest_plasmon_eV": 14.97, "interband_onset_eV": null, "reflectance_percent": {"450 nm": 48, "550 nm": 53, "633 nm": 57, "650 nm": 57}, "permittivity_at_633_nm": {"ε1": -2.1, "ε2": 22}, "interband_ε2": {"0.5 eV": 46, "0.75 eV": 29, "1 eV": 19, "1.25 eV": 20, "1.5 eV": 27, "2 eV": 20, "3 eV": 12, "5 eV": 9.1}, "plasmonic_quality_−ε1/ε2_at_633_nm": 0.1, "colour_CIELAB": {"L*": 78, "a*": 0, "b*": 5, "C*": 5}, "sunlight_absorbed_by_an_opaque_piece_percent": 45, "daylight_through_a_10_nm_film_percent": 24, "width_of_hyperbolic_range_eV": 0.0, "absorption_of_a_small_sphere_in_water_um2_per_um3": {"400 to 700 nm": 17, "700 to 1350 nm": 5.2}, "mean_interband_ε2_from_800_to_2500_nm": 26}, "ground_state": {"method": "r²SCAN", "program": "dft", "energy_above_hull_meV_per_atom": 48, "magnetic_order": "none"}, "notes_on_the_results": {"notes": ["The free electrons' plasma energy is 3.71 eV (2.6 along a, 4.8 along b and 3.4 along c). The plasmon is given for light polarised along b, where the crystal conducts best. That polarisation's ε₁ first rises through zero at 1.25 eV, but with an ε₂ of 15 that is too damped to count as a plasmon. The lowest zero that is sharp, or has little loss, is the plasmon at 14.97 eV.", "Up to 8 eV, the mean ε₂ of the transitions between bands has a local peak of 27 at 1.6 eV. For light polarised along b, the ε₂ of the transitions between bands is already over 1 at 0.3 eV, the lowest energy that is looked at, so no onset is given. A clear window, in which it stays under 1 just above the plasmon, is looked for only where the plasmon lies under 5 eV.", "At 633 nm, by axis, ε is −3.5 + 23i along a, −3.9 + 20i along b and 1.1 + 22i along c. Depending on the polarisation, it reflects 59% along a, 58% along b and 54% along c, a contrast of 5 points.", "The absorption of a small sphere of it in water has no strong, clear peak between 0.5 and 5 eV, but rises to 56 μm² per μm³ by 5 eV. The sphere's plasmon needs ε₁ near −3.5 and a small ε₂.", "From 2.70 eV to 4.63 eV, ε₁ is negative for one polarisation and positive for another, and that is the widest of several such stretches. But to count as hyperbolic it has to be larger in size than ε₂ in both, and no such range is 0.05 eV wide. Within that stretch it comes nearest at 3.87 eV, where ε is −3.6 + 11i along a, 3.4 + 11i along b and −1.5 + 9.2i along c."]}, "run_times": {"this_property": ["r²SCAN single point with independent-particle optics (8 atoms, 480 k-points, 240-point k-mesh for the optics, 96 bands, k·p interpolation between the k-points): 90 s on 4 vCPUs (AMD EPYC)."]}}